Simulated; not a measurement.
{"formula": "TiV2C", "space_group": "Cmcm", "property": "surface energy and work function", "of": {"face": "(0 2 1)", "termination": "Ti, with V at 0.39 Å beneath it as cut"}, "method": {"name": "r²SCAN on a slab", "program": "dft", "known_error": "In our r²SCAN tests, work functions were 0.2 eV too low on average and up to 0.7 (37 faces of 16 crystals), and five elements' mean surface energies within 21% of measurement; compounds' are untested."}, "notes": ["The surface stress is rough: in our test on one face of a metal, it went from 0.8 to 1.9 N/m with the mesh and the thickness.", "The cut breaks 32.1 Ti–V (2.74 to 2.90 Å), 16.1 Ti–C (2.40 Å), 12.0 V–V (2.42 to 2.77 Å) and 8.0 V–C (2.31 Å) bonds per nm², for the two new faces together.", "The slab is bare and stoichiometric. A learned potential (PET-OMat) chose its cut and starting positions, from which r²SCAN relaxed it. A reconstruction may have been missed, and no other thickness was tried."], "structure": {"cell": {"a": 3.068, "b": 8.719, "c": 6.847}, "sites": [["Ti", "4c", 0, 0.0519, 0.25], ["V", "8f", 0, 0.3477, 0.0565], ["C", "4c", 0, 0.7631, 0.25]], "relaxed_in": "r²SCAN", "starting_structure": "a calculated one from the Alexandria database", "slab": {"atoms": 24, "thickness_A": 11.0, "surface_cell": {"a": 3.07, "b": 8.26, "gamma": 79.3}}}, "values": {"surface_energy_J_per_m2": 2.57, "work_function_eV": 4.17, "tensile_surface_stress_averaged_over_directions_N_per_m": 3.2, "outer_atoms_move_out_from_slab_middle_A": {"Ti": -0.11}}, "ground_state": {"method": "r²SCAN", "program": "dft", "energy_above_hull_meV_per_atom": 85, "magnetic_order": "none"}, "run_times": {"this_property": ["The learned potential PET-OMat, first guess at the structure, which DFT may not use (8 atoms): 10 s on 4 vCPUs (Intel Xeon).", "The learned potential PET-OMat, screening and relaxations of candidate slabs, 3 runs (at most 112 atoms): from 30 s (1 face) to 3.1 min (13 faces) on 16 vCPUs, summing to 4.2 min.", "r²SCAN relaxation in a fixed cell, 4 runs (cell with vacuum): from 19 s (16 atoms, 144 k-points, 7 steps) to 1.7 min (32 atoms, 60 k-points, 6 steps) on 16 vCPUs, summing to 3.9 min.", "r²SCAN single point, 4 runs: from 49 s (8 atoms, 3,240 k-points) to 3.0 min (56 atoms, 56 k-points, cell with vacuum) on 4 vCPUs (Intel Xeon), summing to 8.3 min.", "r²SCAN single point (8 atoms, 2,408 k-points): 4 s on one H100 GPU.", "r²SCAN single point, 3 runs: from 18 s (16 atoms, 324 k-points, cell with vacuum) to 62 s (32 atoms, 126 k-points, cell with vacuum) on 16 vCPUs, summing to 1.8 min.", "Together these used 3.2 vCPU-hours and 4 s of an H100.", "These runs were for 4 cuts of its faces together."]}}